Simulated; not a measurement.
{"series": "Ions by the loss of acac from Rh(acac)(CO)ₙ, in the gas", "what_changes": "the number of CO ligands, n", "about": "These values are gathered from the members' own records, and the series may have further members that aren't given here. A pair of members is compared in the methods that have both. The methods disagree on it if two put it in opposite orders, each by more than any stated margin, and it's otherwise too close to tell if one is within that margin. Signs are counted likewise. A percentage is null where the mean size is within the margin. Agreement between methods doesn't show that they're right.", "quantities": [{"quantity": "the threshold at 0 K of dissociative attachment, with the electron on what is lost, in eV", "methods_and_checks": ["A threshold is the least energy that an electron has to bring for the parts at rest, with no barrier or resonance calculated, and a negative one means that the step gives out energy. Single points in PySCF, in a triple-zeta basis with diffuse functions (quadruple zeta for CCSD(T)), on ωB97X-D3(BJ) structures, with a shared spin–orbit shift and, unless the value is vertical, zero-point energy. A member may never have been made. Each ion has the lowest form that any start reached. Other isomers weren't searched for, and may lie lower. Thresholds of attachment aren't checked against measurements."], "members": [{"member": "e⁻ + Rh(acac) → Rh + acac⁻", "note": "The methods disagree on the spin of Rh(acac): the triplet is lower in B2GP-PLYP-D3(BJ), by up to 0.03 eV. The relaxed Rh(acac) is taken as the singlet in every method. In ωB97M-V, Rh(acac) is a mixture of spins (⟨S²⟩ is 0.41, against 0.00 for a pure singlet), and no energy is corrected for that. Its own record has more doubts.", "ωB97M-V": 0.75, "PBE0-D3(BJ)": 0.53, "r²SCAN-D4": 0.69, "B2GP-PLYP-D3(BJ)": 0.51, "CCSD(T)": 0.6}, {"member": "e⁻ + Rh(acac)(CO) → Rh(CO) + acac⁻", "ωB97M-V": 0.61, "PBE0-D3(BJ)": 0.73, "r²SCAN-D4": 0.98, "B2GP-PLYP-D3(BJ)": 0.69}], "agreement": {"margin": 0.05, "all methods": {"on_each_member's_sign": {"agree": 2, "disagree": 0}, "on_each_pair's_order": {"agree": 0, "disagree": 1}}, "PBE0-D3(BJ) against ωB97M-V": {"on_each_member's_sign": {"agree": 2, "disagree": 0}, "on_each_pair's_order": {"agree": 0, "disagree": 1}, "mean_difference": -0.05, "mean_absolute_difference_as_percent_of_the_mean_size": 25.0, "mean_absolute_difference_in_changes_between_members_as_percent_of_their_mean_size": 242.9}, "r²SCAN-D4 against ωB97M-V": {"on_each_member's_sign": {"agree": 2, "disagree": 0}, "on_each_pair's_order": {"agree": 0, "disagree": 1}, "mean_difference": 0.155, "mean_absolute_difference_as_percent_of_the_mean_size": 31.6, "mean_absolute_difference_in_changes_between_members_as_percent_of_their_mean_size": 307.1}, "B2GP-PLYP-D3(BJ) against ωB97M-V": {"on_each_member's_sign": {"agree": 2, "disagree": 0}, "on_each_pair's_order": {"agree": 0, "disagree": 1}, "mean_difference": -0.08, "mean_absolute_difference_as_percent_of_the_mean_size": 23.5, "mean_absolute_difference_in_changes_between_members_as_percent_of_their_mean_size": 228.6}}}, {"quantity": "the threshold at 0 K of dissociative ionisation, in eV", "methods_and_checks": ["A threshold is the least energy that an electron has to bring for the parts at rest, with no barrier or resonance calculated, and a negative one means that the step gives out energy. Single points in PySCF, in a triple-zeta basis with diffuse functions (quadruple zeta for CCSD(T)), on ωB97X-D3(BJ) structures, with a shared spin–orbit shift and, unless the value is vertical, zero-point energy. A member may never have been made. Each ion has the lowest form that any start reached. Other isomers weren't searched for, and may lie lower. The check that follows covers only the members that are marked as within it. On 16 measured thresholds of dissociative ionisation (of halomethanes, three hydrides and three carbonyls), ωB97M-V is off by a mean of 0.25 eV (2.1%), which passes the limit of 3% that was set beforehand, as do its trends."], "members": [{"member": "e⁻ + Rh(acac) → Rh⁺ + acac + 2 e⁻", "note": "The methods disagree on the spin of Rh(acac): the triplet is lower in B2GP-PLYP-D3(BJ), by up to 0.03 eV. The relaxed Rh(acac) is taken as the singlet in every method. CCSD(T) is unsure, since its triples move it by 0.61 eV for this value. Its own record has more doubts.", "ωB97M-V": 10.57, "PBE0-D3(BJ)": 10.74, "r²SCAN-D4": 11.1, "B2GP-PLYP-D3(BJ)": 10.72, "CCSD(T)": 10.78}, {"member": "e⁻ + Rh(acac)(CO) → Rh(CO)⁺ + acac + 2 e⁻", "ωB97M-V": 11.0, "PBE0-D3(BJ)": 11.21, "r²SCAN-D4": 11.63, "B2GP-PLYP-D3(BJ)": 11.47}], "agreement": {"margin": 0.05, "all methods": {"on_each_member's_sign": {"agree": 2, "disagree": 0}, "on_each_pair's_order": {"agree": 1, "disagree": 0}}, "PBE0-D3(BJ) against ωB97M-V": {"on_each_member's_sign": {"agree": 2, "disagree": 0}, "on_each_pair's_order": {"agree": 1, "disagree": 0}, "mean_difference": 0.19, "mean_absolute_difference_as_percent_of_the_mean_size": 1.8, "mean_absolute_difference_in_changes_between_members_as_percent_of_their_mean_size": 9.3}, "r²SCAN-D4 against ωB97M-V": {"on_each_member's_sign": {"agree": 2, "disagree": 0}, "on_each_pair's_order": {"agree": 1, "disagree": 0}, "mean_difference": 0.58, "mean_absolute_difference_as_percent_of_the_mean_size": 5.4, "mean_absolute_difference_in_changes_between_members_as_percent_of_their_mean_size": 23.3}, "B2GP-PLYP-D3(BJ) against ωB97M-V": {"on_each_member's_sign": {"agree": 2, "disagree": 0}, "on_each_pair's_order": {"agree": 1, "disagree": 0}, "mean_difference": 0.31, "mean_absolute_difference_as_percent_of_the_mean_size": 2.9, "mean_absolute_difference_in_changes_between_members_as_percent_of_their_mean_size": 74.4}}}, {"quantity": "the threshold at 0 K of dissociative attachment, with the electron on what remains, in eV", "methods_and_checks": ["A threshold is the least energy that an electron has to bring for the parts at rest, with no barrier or resonance calculated, and a negative one means that the step gives out energy. Single points in PySCF, in a triple-zeta basis with diffuse functions (quadruple zeta for CCSD(T)), on ωB97X-D3(BJ) structures, with a shared spin–orbit shift and, unless the value is vertical, zero-point energy. A member may never have been made. Each ion has the lowest form that any start reached. Other isomers weren't searched for, and may lie lower. Thresholds of attachment aren't checked against measurements."], "members": [{"member": "e⁻ + Rh(acac) → Rh⁻ + acac", "note": "The methods disagree on the spin of Rh(acac): the triplet is lower in B2GP-PLYP-D3(BJ), by up to 0.03 eV. The relaxed Rh(acac) is taken as the singlet in every method. In ωB97M-V, Rh(acac) is a mixture of spins (⟨S²⟩ is 0.41, against 0.00 for a pure singlet), and no energy is corrected for that. Its own record has more doubts.", "ωB97M-V": 2.46, "PBE0-D3(BJ)": 2.3, "r²SCAN-D4": 2.39, "B2GP-PLYP-D3(BJ)": 2.35, "CCSD(T)": 2.21}, {"member": "e⁻ + Rh(acac)(CO) → Rh(CO)⁻ + acac", "ωB97M-V": 2.47, "PBE0-D3(BJ)": 2.24, "r²SCAN-D4": 2.28, "B2GP-PLYP-D3(BJ)": 1.91}], "agreement": {"margin": 0.05, "all methods": {"on_each_member's_sign": {"agree": 2, "disagree": 0}, "on_each_pair's_order": {"agree": 0, "disagree": 0, "too_close_to_tell": 1}}, "PBE0-D3(BJ) against ωB97M-V": {"on_each_member's_sign": {"agree": 2, "disagree": 0}, "on_each_pair's_order": {"agree": 0, "disagree": 0, "too_close_to_tell": 1}, "mean_difference": -0.195, "mean_absolute_difference_as_percent_of_the_mean_size": 7.9, "mean_absolute_difference_in_changes_between_members_as_percent_of_their_mean_size": null}, "r²SCAN-D4 against ωB97M-V": {"on_each_member's_sign": {"agree": 2, "disagree": 0}, "on_each_pair's_order": {"agree": 0, "disagree": 0, "too_close_to_tell": 1}, "mean_difference": -0.13, "mean_absolute_difference_as_percent_of_the_mean_size": 5.3, "mean_absolute_difference_in_changes_between_members_as_percent_of_their_mean_size": null}, "B2GP-PLYP-D3(BJ) against ωB97M-V": {"on_each_member's_sign": {"agree": 2, "disagree": 0}, "on_each_pair's_order": {"agree": 0, "disagree": 0, "too_close_to_tell": 1}, "mean_difference": -0.335, "mean_absolute_difference_as_percent_of_the_mean_size": 13.6, "mean_absolute_difference_in_changes_between_members_as_percent_of_their_mean_size": null}}}]}